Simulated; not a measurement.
{"subject": "Segregation of P to the coincidence interface of Ir(111) with Al-terminated α-Al2O3(0001)", "series": ["Guests at the coincidence interface of Ir(111) with Al-terminated α-Al2O3(0001), in which the guest changes", "P at the interfaces of Ir (fcc), in which the other material or the faces that meet changes"], "method": "Plane-wave PAW r²SCAN, at a cutoff of 570 eV, with no spin–orbit coupling, zero-point energy or entropy. The periodic cell has 152 sites and one guest for every 0.77 nm² of the interface, 9.4 Å from its images. Its size is fixed, and its second interface, whose atoms are held, is 13.1 Å away across the Ir. The learned potential PET-MAD proposed forms at the interface from 47 starts. r²SCAN relaxed 6 of those forms, mostly the likeliest to be lowest. The perfect crystal, in a cell of 108 sites, was searched likewise. The starts had the guest both on sites and in holes, and an atom that it replaces goes to the perfect crystal. A guest beside a vacancy wasn't tried, and a large one may lie lower there. Nor was it tried on the sites of the Al2O3 or inside that, where it may lie lower. Relaxations ran to 0.015 eV/Å, looser than the program's default, on 6 k-points with a Gaussian smearing of 0.25 eV. Each energy is a single point on 36 k-points, at a smearing of 0.15 eV, with a search for lower electronic states, extrapolated to no smearing. In those the program solves a few k-points and interpolates to the rest, which isn't its default, and the search's trials take a coarser mesh. The other cells' meshes are about as dense. The other methods are such single points on r²SCAN's lowest structures, scaled to their own volume of Ir: PBEsol (510 eV, lengths × 0.9959) and RPBE (510 eV, lengths × 1.011). Neighbours are an element's atoms up to 1.25 times as far as its nearest. A segregation energy is a form's energy less that of the guest's lowest form in the perfect crystal, so a negative one means that the interface binds it. Whether the guest would dissolve or precipitate isn't tested.", "known_errors": "In our tests on 6 cases at interfaces, twice the area moved the lowest segregation energy by 0.04 eV on average (8% of the mean size, and at most 0.11 eV), and the change in the work of separation by 0.07 eV on average (8% of the mean size, and at most 0.18 eV). Harder searches on other potentials found a form over 0.05 eV lower, in the bulk or at the interface, in none of 20 random cases, and on the faces in 4 of 20. None of those tests had a compound wire or SiO2. ", "lab_check": "Too few measurements could be compared to pass or fail our segregation energies at interfaces. Against the only one, a loosely measured enthalpy at Al's interface with Al₂O₃, r²SCAN bound the guest too weakly, by 57% of the measured size.", "clean_interface": {"method": "r²SCAN", "surface_cells_of_wire_and_partner": [3, 1], "angle_between_their_shortest_lattice_vectors_deg": 30.0, "wire_strain_percent": 0, "partner_principal_strains_percent": [-1.1, -1.1], "wire_thickness_A": 13.1, "partner_thickness_A": 9.6, "wire_atoms_in_a_full_layer": 12, "wire_atoms_added_at_the_interface": 0, "wires_outer_layers": [{"atoms": 12, "spacing_from_the_partners_first_layer_A": 2.04}], "pairs_across_the_interface": {"Ir-Al": {"shortest_A": 2.61, "within_3.14_A": {"pairs_per_nm2": 15.6, "mean_A": 2.61}}, "Ir-O": {"shortest_A": 2.55}}, "work_of_separation_J_m2": 1.23, "work_of_parting_one_layer_within_the_wire_J_m2": 4.98, "found_by": "learned potentials' searches over translations and the number of the wire's atoms, with the lowest forms relaxed in r²SCAN. The orientation and termination were chosen, and the interface was kept sharp.", "works_between_the_materials": "They're of this form in a slab with the oxide's far face bare, since a second interface raises them."}, "in_the_perfect_crystal": [{"form": "in place of Ir", "r²SCAN": {"site_without_the_guest": {"neighbours": "12 Ir at a mean 2.72 Å", "Voronoi_volume_A3": 14.2}, "guest_off_that_site_A": 0.43, "guest_to_neighbours_A": {"Ir": [2.42, 2.43, 2.44, 2.45, 2.72, 2.74, 2.75, 2.76]}, "guest_Voronoi_volume_A3": 14.0, "largest_move_of_the_host_A": 0.03, "guest_Bader_charge_e": 0.17}}, {"form": "interstitial", "r²SCAN": {"nearest_site_of_the_clean_cell_A": 1.92, "guest_to_neighbours_A": {"Ir": [2.18, 2.18, 2.18, 2.18, 2.18, 2.18]}, "guest_Voronoi_volume_A3": 10.3, "largest_move_of_the_host_A": 0.26, "guest_Bader_charge_e": 0.82, "above_the_lowest_eV": 1.87}}], "at_the_interface": [{"form": "in place of Ir, 1.0 Å from the plane (the roomiest site)", "such_places_per_nm2": 15.62, "r²SCAN": {"site_without_the_guest": {"neighbours": "1 O at a mean 2.55 Å, 1 Al at a mean 2.61 Å and 9 Ir at a mean 2.72 Å", "Voronoi_volume_A3": 14.5}, "guest_off_that_site_A": 0.39, "guest_to_neighbours_A": {"Ir": [2.39, 2.43, 2.46, 2.47, 2.56, 2.65, 2.75], "O": [2.9], "Al": [2.93, 3.66]}, "guest_Voronoi_volume_A3": 14.1, "largest_move_of_the_host_A": 0.12, "guest_Bader_charge_e": 0.07, "segregation_energy_eV": -1.27}}, {"form": "interstitial, 0.6 Å from the plane, towards the Al2O3", "such_places_per_nm2": 5.21, "r²SCAN": {"nearest_site_of_the_clean_cell_A": 1.78, "guest_to_neighbours_A": {"O": [1.78, 1.78, 1.78], "Ir": [2.32, 2.33, 2.33]}, "guest_Voronoi_volume_A3": 9.1, "largest_move_of_the_host_A": 0.49, "guest_Bader_charge_e": 1.79, "segregation_energy_eV": -1.15}}, {"form": "in place of Ir, 3.2 Å from the plane", "such_places_per_nm2": 5.21, "r²SCAN": {"site_without_the_guest": {"neighbours": "12 Ir at a mean 2.72 Å", "Voronoi_volume_A3": 14.2}, "guest_off_that_site_A": 0.57, "guest_to_neighbours_A": {"Ir": [2.31, 2.32, 2.42, 2.5, 2.51, 2.73, 2.76]}, "guest_Voronoi_volume_A3": 13.8, "largest_move_of_the_host_A": 0.13, "guest_Bader_charge_e": 0.31, "segregation_energy_eV": -0.51}}, {"form": "in place of Ir, 3.2 Å from the plane (the tightest site)", "such_places_per_nm2": 5.21, "r²SCAN": {"site_without_the_guest": {"neighbours": "12 Ir at a mean 2.71 Å", "Voronoi_volume_A3": 14.0}, "guest_off_that_site_A": 0.53, "guest_to_neighbours_A": {"Ir": [2.32, 2.39, 2.39, 2.51, 2.52, 2.56, 2.86]}, "guest_Voronoi_volume_A3": 13.6, "largest_move_of_the_host_A": 0.14, "guest_Bader_charge_e": 0.3, "segregation_energy_eV": -0.5}}, {"form": "in place of Ir, 3.2 Å from the plane", "such_places_per_nm2": 5.21, "r²SCAN": {"site_without_the_guest": {"neighbours": "12 Ir at a mean 2.71 Å", "Voronoi_volume_A3": 14.0}, "guest_off_that_site_A": 0.55, "guest_to_neighbours_A": {"Ir": [2.31, 2.37, 2.4, 2.5, 2.5, 2.6, 2.87]}, "guest_Voronoi_volume_A3": 13.6, "largest_move_of_the_host_A": 0.13, "guest_Bader_charge_e": 0.3, "segregation_energy_eV": -0.44}}, {"form": "interstitial, 0.3 Å from the plane, towards the Al2O3", "such_places_per_nm2": 5.21, "r²SCAN": {"nearest_site_of_the_clean_cell_A": 1.85, "guest_to_neighbours_A": {"O": [1.74, 1.74], "Ir": [2.23, 2.24, 2.26]}, "guest_Voronoi_volume_A3": 9.6, "largest_move_of_the_host_A": 0.39, "guest_Bader_charge_e": 1.52, "segregation_energy_eV": 0.1}}], "lowest_form": {"segregation_energy_eV": {"r²SCAN": -1.27, "PBEsol": -1.3, "RPBE": -1.2}, "agreement": "The methods agree on the sign. In r²SCAN, PBEsol and RPBE the interface binds the guest. They span 0.10 eV, or 8% of the largest."}, "structure": {"about": "The lowest form at the interface, relaxed in r²SCAN, in Å, from the guest outwards. The interface is normal to z.", "cell": [[8.156, 4.709, 0.0], [-8.156, 4.709, 0.0], [0.0, 0.0, 22.631]], "atoms": "P 0.00 0.00 0.00; Ir -1.04 0.92 -1.94; Ir 0.32 -1.44 -1.93; Ir -2.44 0.16 0.27; Ir -1.00 -2.24 0.30; Ir -0.91 2.37 0.34; Ir 1.68 0.91 -1.84; Ir 1.70 -2.15 0.31; O 0.23 0.13 2.89; Al 1.63 0.89 2.27; Ir 1.72 2.58 0.30; Ir 3.11 0.10 0.30; Ir -2.41 -1.45 -1.91; Al -2.42 -1.44 2.33; O -2.37 0.21 2.84; O -0.99 -2.30 2.82; Ir 0.32 3.27 -1.90; O -0.98 2.40 2.78; Ir 3.04 -1.43 -1.91; O 1.70 -2.13 2.80; Al 0.31 -1.43 3.74; O 3.07 0.06 2.79; O 1.70 2.56 2.79; Al -1.04 0.90 4.00; Ir -1.05 -0.66 -4.12; Ir -3.77 0.93 -1.94; Ir -1.04 -3.80 -1.93; Ir -3.80 -2.25 0.27; Ir 0.31 1.70 -4.11; Ir -2.40 3.26 -1.90; Ir 1.67 -0.66 -4.11; Ir -3.79 2.44 0.27; Al -2.42 3.26 2.31; Ir 4.39 0.92 -1.93; Al 0.31 3.26 3.72; Ir -5.08 0.12 0.29; Ir -2.43 1.71 -4.15; O -0.95 -0.72 4.99; Ir 0.31 -3.03 -4.14; Al 3.03 -1.44 3.99; O 1.59 -0.73 4.99; O -3.86 -2.24 2.84; O 0.30 1.81 4.98; Al -3.76 0.91 3.74; O -3.86 2.47 2.84; Ir 3.04 1.70 -4.13; Al -1.05 -3.80 3.99; Ir -3.76 -0.65 -4.11; Ir -2.40 -3.01 -4.11; Ir -5.12 -1.44 -1.93; O 0.31 -2.91 4.97; Ir 5.77 0.19 0.30; O -2.49 1.64 4.97; O -5.07 0.05 2.83; Al 4.38 0.91 3.72; Ir -1.05 4.05 -4.11; Ir 4.39 -0.65 -4.11; O 3.12 1.64 4.97; Al 1.67 0.91 5.83; O -3.78 -0.55 4.98; O -2.50 -3.08 4.97; Ir 0.32 0.13 -6.35; O 5.78 0.21 2.81; O -0.96 4.00 4.96; Al -2.41 -1.45 5.83; Al 0.31 -1.45 6.32; O 4.38 -0.55 4.96; Al -5.13 -1.45 3.99; Ir -5.13 1.70 -4.11; Ir -2.40 0.13 -6.36; Ir -1.05 -2.23 -6.36; Ir -6.49 0.92 -1.89; Ir -1.04 2.48 -6.36; Ir 1.67 -2.22 -6.36; Al -6.49 0.91 2.32; Ir 1.67 2.48 -6.36; Ir 3.03 0.13 -6.35; Al -2.41 3.26 5.83; Al 0.31 3.26 6.31; O 0.40 0.19 7.17; O -5.03 1.65 4.97; Al -3.77 0.91 6.32; O -2.40 0.02 7.17; O -1.15 -2.19 7.17; O -1.15 2.53 7.17; Ir -6.48 -0.66 -4.11; Ir -3.77 -2.23 -6.35; O 1.68 -2.34 7.17; O 1.68 2.37 7.17; Al 4.39 0.91 6.31; O 2.93 0.17 7.17; Ir -3.77 2.48 -6.36; Ir -7.91 0.11 0.29; Ir -5.13 0.13 -6.36; Al -1.05 0.91 8.15; O -6.58 -0.72 4.96; O -3.68 -2.17 7.17; O -7.94 0.12 2.82; O -3.68 2.54 7.17; Ir 5.75 0.12 -6.36; Al 1.67 0.91 8.42; Ir -1.05 0.91 -8.54; Ir 0.31 -1.44 -8.58; Ir 1.67 0.91 -8.55; Al -6.49 0.91 5.83; Al 3.03 -1.44 8.15; O -5.23 0.17 7.17; Al -2.41 -1.44 8.42; Ir -2.41 -1.45 -8.54; Al -1.05 -3.80 8.15; Ir 3.03 -1.44 -8.54; Ir 0.31 3.27 -8.57; O 5.75 0.01 7.16; Al -2.41 3.26 8.41; O -1.10 -0.59 9.32; Ir -1.05 -3.80 -8.54; Ir -3.77 0.91 -8.58; Ir -2.41 3.26 -8.55; O 0.28 1.61 9.32; O 1.76 -0.65 9.32; Ir 4.39 0.91 -8.58; Al -5.13 -1.45 8.15; O -2.32 1.70 9.32; O 0.28 -3.10 9.32; O 2.98 1.77 9.32; Al 0.31 -1.44 9.84; O -2.32 -3.00 9.32; Ir -5.13 -1.44 -8.54; O -3.80 -0.74 9.32; Ir -7.84 0.13 -6.36; O 2.98 -2.94 9.32; O 4.35 -0.74 9.32; Al 0.31 3.26 9.84; O -7.76 0.18 7.16; Al -3.77 0.91 9.84; Al -6.49 0.91 8.42; Ir -6.49 0.91 -8.55; Al 4.39 0.91 9.84; Ir -1.10 -0.63 -10.76; Ir 0.31 1.63 -10.76; Ir 1.73 -0.63 -10.76; Ir -2.35 1.72 -10.76; Ir 0.31 -3.08 -10.76; Ir 2.98 1.73 -10.76; O -6.39 -0.65 9.32; Ir -2.35 -2.98 -10.76; Ir -3.77 -0.72 -10.76; Ir 2.98 -2.98 -10.76; Ir 4.39 -0.72 -10.76; O 7.06 -0.59 9.32; Ir -6.43 -0.63 -10.76; Ir 7.05 -0.63 -10.76"}, "run_times": ["relaxations with the learned potential PET-MAD, which propose the guest's sites, 2 runs (108 to 152 atoms): 138 to 311 s each on 16 vCPUs (AMD EPYC).", "r²SCAN relaxation, 12 runs (108 to 153 atoms): 135 to 1,973 s each on 8 vCPUs (AMD EPYC, Intel Xeon).", "r²SCAN single point, with a search for lower electronic states, in the DFT code, 8 runs (108 to 153 atoms): 302 to 3,556 s each on 16 vCPUs (AMD EPYC, Intel Xeon).", "r²SCAN single point, with a search for lower electronic states, in the DFT code, 2 runs (108 to 109 atoms): 38 to 45 s each on one H200.", "PBEsol stresses of the perfect crystal, for its lattice, in the DFT code (1 atoms): 5 s on 16 vCPUs (AMD EPYC).", "PBEsol single point, with a search for lower electronic states, in the DFT code, 2 runs (108 atoms): 22 s each on one H200.", "RPBE stresses of the perfect crystal, for its lattice, in the DFT code (1 atoms): 5 s on 16 vCPUs (AMD EPYC).", "RPBE single point, with a search for lower electronic states, in the DFT code (108 atoms): 23 s on one H200.", "RPBE single point, with a search for lower electronic states, in the DFT code (108 atoms): 30 s on one H100.", "PBEsol single point, with a search for lower electronic states, in the DFT code, 2 runs (152 atoms): 475 to 595 s each on 16 vCPUs (AMD EPYC).", "RPBE single point, with a search for lower electronic states, in the DFT code, 2 runs (152 atoms): 529 to 709 s each on 16 vCPUs (AMD EPYC, Intel Xeon)."]}